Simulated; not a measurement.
{"formula": "Sc2ZrC2", "space_group": "R-3m", "property": "electric field gradients and quadrupole couplings", "method": {"name": "r²SCAN", "program": "dft", "known_error": "In our tests on 74 crystals, 83 quadrupole couplings of various elements lay typically 10% from the measured ones, and within 25% four times in five, though small ones can be far off."}, "notes": ["The gradients are for atoms at rest. Vzz is the tensor's principal value of largest size. A coupling is the size of eQVzz/h, for the isotope's tabulated quadrupole moment Q (Stone, IAEA, INDC(NDS)-0833, 2021)."], "caution": "Some of these results are doubtful; see the notes after them.", "structure": {"cell": {"a": 3.331, "c": 25.391}, "sites": [["Sc", "6c", 0, 0, 0.2324], ["Zr", "3a", 0, 0, 0], ["C", "6c", 0, 0, 0.3887]], "relaxed_in": "r²SCAN", "starting_structure": "a calculated one, made by putting other elements into a structure from the Materials Project or the Crystallography Open Database and relaxing it with the learned potential PET-OMat"}, "values": {"sites": {"Sc": {"Vzz_1e21_V_per_m2": 0.67, "asymmetry": 0.0, "Vzz_axis": "along c", "isotope": "45Sc", "quadrupole_coupling_size_MHz": 3.56, "highest_NQR_line_MHz": 0.763}, "Zr": {"Vzz_1e21_V_per_m2": -1.59, "asymmetry": 0.0, "isotope": "91Zr", "quadrupole_coupling_size_MHz": 6.78, "highest_NQR_line_MHz": 2.03}, "C": {"Vzz_1e21_V_per_m2": 0.31, "asymmetry": 0.0}}}, "ground_state": {"method": "r²SCAN", "program": "dft", "energy_above_hull_meV_per_atom": 8, "magnetic_order": "none"}, "notes_on_the_results": {"notes": ["At Zr and C, a coarser mesh of k-points may change the gradient by up to a quarter, or by 0.04 × 10²¹ V/m² where it is small."]}, "run_times": {"this_property": ["r²SCAN single point with electric field gradients (5 atoms, 5,488 k-points): 7 s on 16 vCPUs (AMD EPYC).", "r²SCAN single point with electric field gradients (5 atoms, 2,700 k-points): 17 s on 4 vCPUs (AMD EPYC).", "Together these used 3.0 vCPU-minutes."]}}